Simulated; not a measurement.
{"film": "amorphous In–Zn oxide (In:Zn = 1:2)", "defect": "one H in an oxygen vacancy", "method": "Plane-wave PAW DFT in VASP 6.6.1, with the potentials In_d, Ga_d_GW, Zn, O and H, at 450 eV, in a periodic amorphous cell of about 72 metal atoms, made self-consistent at the one k-point (¼, ¼, ¼). Each run begins with a rough one in PBEsol, which in a charged cell gives a BRMIX warning, as it starts from neutral atoms. Every run is a single point at a structure that r²SCAN relaxed in our DFT code, in a cell that a learned potential had quenched. A defect's structure is a minimum from a search about one site. It needn't be the lowest there, nor its charge the stable one. The cell has one defect for about 100 O, and a uniform background cancels any charge. Its O are matched to the perfect film's by the least movement, which also names any vacant site, and a distance from the defect is from the nearest of that site and its H. r²SCAN and LAK are meta-GGAs, and HSE06 is a screened hybrid. A quadrupole coupling, as NMR sees it, is C_Q = eQV_zz/h, where V_zz is the largest principal value in size of the electric field gradient at the nucleus, with the atoms at rest and no spin. η is that tensor's asymmetry, from 0 to 1, and near 1 the sign of C_Q means little. Q is 2.85783 for ²H, −25.58 for ¹⁷O, 772 for ¹¹⁵In, 107 for ⁷¹Ga and 122 for ⁶⁷Zn, in mb (Pyykkö, Mol. Phys. 116, 1328, 2018), the last good to 8%. The cores are frozen, so their polarisation is left out. The atoms described are any H, any hydroxyl's O, the nearest metal to any H on metal and, where electrons are trapped, the nearby metal or pair of metals whose spheres gain most s electrons in r²SCAN. Beside an H, those must also match the metals that hold the electrons in our DFT code. If that leaves no O or no metal, the most changed one is added, which is that within 4 Å whose 1s level the defect moves most, up or down. In, Ga and Zn count as bonded to O within 2.65, 2.35 and 2.5 Å, and to H within 2.45, 2.2 and 2.25, and H to O within 1.3.", "film's_making": "The film is modelled by 7 cubic, periodic and stoichiometric cells of 156 atoms, with no surface and no hydrogen of their own. A learned potential cooled each from a melt, at 10 K/ps from 1,900 to 700 K, at no pressure. 1 more of this film's cells was dropped for beginning to crystallise. r²SCAN relaxed the cells to zero pressure, though a cube keeps a shear stress of about 1 GPa, and aged them: it put a vacancy (neutral, and +2) or a proton at each O, or a hydride beside each metal atom, relaxed, undid that and relaxed again, and kept any form that was over 0.04 eV lower with no O–O or metal–metal bond. A wider search can still find lower ones. A sputtered or ALD film isn't made so, and its structure may differ.", "known_errors": "Against PySCF's r²SCAN with all electrons in 11 small molecules, the gradients at In, Ga and Zn were on average 10 to 12% too small with the usual potentials, and 2 to 4% with semicore ones, which free the next s and p shells. With either they were about 4% too small at O, and 3% too large at H. In four cells of amorphous InGaZnO₄, semicore potentials raised In's by 10%, Ga's by 9% and Zn's by 4%. No value here is corrected for that. In five defects' cells with the usual potentials, a cutoff of 600 eV or four k-points moved an element's in r²SCAN by under 1% on average. No larger cell was tried, and no second code has repeated a film.", "lab_check": "Against seven measured couplings of Zn, Ga and O in crystalline oxides and hydroxides, r²SCAN's median miss was 20%, which misses our bar of 15%, LAK's 20% and HSE06's 18%. r²SCAN's were 20 to 26% too small at three Ga, 43% at the one Zn, and up to 17% too large at three O. With semicore potentials, which we tried afterwards, its median miss was 18%. We found none at In or H, or in a film.", "series": "Quadrupole couplings: single H atoms in oxygen vacancies in amorphous In–Zn oxide (In:Zn = 1:2)", "cell": {"name": "cell 2, site 115", "atoms_with_no_defect": "In24 Zn48 O84", "side_Å": 12.53, "film's_density_g/cm³": 6.17}, "charge": "+1", "hydrogen_is": "H on metal", "metals_about_the_vacant_site_in_the_perfect_film": "In3Zn", "atoms_within_4_Å_of_the_defect_or_described_below,_by_their_numbers_in_this_cell,_xyz_in_Å": "the vacant site: -0.53 0.16 0.23; H 155: 0.00 0.00 0.00; Zn 32: 0.17 -0.10 -1.68; In 6: 0.43 -0.98 1.74; In 5: -2.84 -0.96 0.74; O 75: -1.30 -2.06 1.46; In 13: 2.32 1.41 0.00; O 131: 2.19 0.14 1.65; O 81: 1.58 1.32 -1.95; O 120: 0.60 -2.02 -2.06; O 146: -2.65 -1.23 -1.27; O 147: -1.12 2.52 -1.43; O 140: -0.23 0.67 3.31; In 17: -1.14 3.25 0.49; O 129: -3.36 0.87 1.51; O 123: 0.94 2.89 1.01; O 124: -1.06 0.15 -3.15; O 117: 1.82 -2.60 1.00; Zn 62: -2.81 0.46 -2.50; Zn 64: 1.24 -3.36 -0.70; Zn 60: 3.34 -1.39 0.79; O 121: 3.66 -0.14 -0.60; In 7: -1.49 -2.82 -2.13; O 83: -1.62 3.04 2.54", "nuclei": [{"nucleus": "²H of atom 155", "is": "an H on metal", "neighbours_(and_how_many_O_each_metal_has)": "Zn at 1.69 Å (3 O), In at 2.05 Å (5 O); nearest O at 2.74 and 2.84 Å", "C_Q_MHz": {"r²SCAN": 0.054, "LAK": 0.056, "HSE06": 0.056}, "η": {"r²SCAN": 0.02, "LAK": 0.01, "HSE06": 0.03}}, {"nucleus": "¹⁷O of atom 75", "is": "the most changed O within 4 Å", "neighbours_(and_how_many_O_each_metal_has)": "Zn at 1.92 Å (4 O), In at 2.02 Å (4 O), In at 2.05 Å (5 O)", "from_the_defect_Å": 2.64, "in_the_perfect_film": "Zn at 1.92 Å (4 O), In at 2.03 Å (5 O), In at 2.08 Å (6 O)", "moved_from_there_Å": 0.29, "in_the_perfect_film_in_r²SCAN": {"C_Q_MHz": 3.82, "η": 0.16}, "C_Q_MHz": {"r²SCAN": 5.2, "LAK": 4.79, "HSE06": 5.46}, "η": {"r²SCAN": 0.18, "LAK": 0.2, "HSE06": 0.16}}, {"nucleus": "⁶⁷Zn of atom 32", "is": "the nearest metal to an H on metal", "neighbours": "O at 1.93, 2.00 and 2.02 Å; H at 1.69 Å; nearest metal Zn at 3.06 Å", "from_the_defect_Å": 1.69, "in_the_perfect_film": "O at 1.94, 1.99, 2.02 and 2.03 Å; nearest metal Zn at 3.05 Å", "moved_from_there_Å": 0.16, "in_the_perfect_film_in_r²SCAN": {"C_Q_MHz": -12.8, "η": 0.64}, "C_Q_MHz": {"r²SCAN": 19.0, "LAK": 19.2, "HSE06": 19.4}, "η": {"r²SCAN": 0.57, "LAK": 0.58, "HSE06": 0.61}}], "other_atoms_within_4_Å": {"columns": "the atom (and its neighbours), its distance from the defect in Å, C_Q in MHz in the perfect film in r²SCAN, the same here in r²SCAN, LAK and HSE06, and η here in r²SCAN", "rows": ["In 6 (5 O and 1 H, was 6 O) 2.05 255 -268 -268 -284 0.67", "In 5 (4 O, was 5 O) 2.61 259 305 300 321 0.61", "In 13 (5 O) 2.72 194 188 187 197 0.78", "O 131 (In2Zn2) 2.74 2.27 2.46 2.32 2.58 0.39", "O 81 (In3Zn) 2.84 -2.13 -1.91 -1.77 -2.10 0.17", "O 120 (InZn3) 2.94 1.30 1.00 0.89 1.00 0.89", "O 146 (In2Zn2) 2.95 2.85 2.76 2.58 2.92 0.84", "O 147 (In2Zn) 2.95 -3.78 -3.34 -3.19 -3.56 0.54", "O 140 (In4) 3.14 4.49 4.38 4.11 4.68 0.45", "In 17 (5 O, was 6 O) 3.17 -221 264 260 279 0.65", "O 129 (In2Zn, was In3Zn) 3.18 2.65 4.42 4.13 4.61 0.06", "O 123 (In3Zn) 3.20 -1.69 -1.52 -1.35 -1.70 0.73", "O 124 (Zn3) 3.33 4.59 4.90 4.71 5.06 0.32", "O 117 (InZn3) 3.33 -2.37 -2.33 -2.19 -2.34 0.80", "Zn 62 (4 O) 3.57 -27.3 -26.3 -26.7 -27.5 0.92", "Zn 64 (4 O) 3.65 18.9 19.0 19.5 19.5 0.83", "Zn 60 (4 O) 3.70 23.5 25.1 25.5 25.7 0.65", "O 121 (In2Zn) 3.71 4.08 4.21 3.83 4.51 0.37", "In 7 (5 O) 3.84 188 -173 -171 -185 0.95", "O 83 (In3Zn) 3.85 3.28 4.80 4.44 5.06 0.20"]}, "run_times": ["r²SCAN ground state, with core levels and field gradients, in VASP, 2 runs (156 atoms): 355 to 508 s each on 16 vCPUs (AMD EPYC).", "LAK ground state, with core levels and field gradients, in VASP (156 atoms): 736 s on 16 vCPUs (AMD EPYC).", "HSE06 ground state, with core levels and field gradients, in VASP (156 atoms): 2,369 s on 16 vCPUs (Intel Xeon)."]}